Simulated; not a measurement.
{"step": "Si–H + H on an anion → bare Si + H₂, in a cell of charge +1", "site": "a dangling bond on Si, backed by three N", "place": "5.1 Å into the amorphous Si₃N₄ from interface 2, the N face, (000-1), of GaN under Si₃N₄", "stack": "Si₃N₄ on the polar faces of GaN", "series": ["the step X–H + H on an anion → bare X + H₂, in a cell of charge +1 (X is the site's own atom), at the dangling bonds in a stack of Si₃N₄ on the polar faces of GaN", "X–H + H on an anion → bare X + H₂, in a cell of charge +1 (X is the site's own atom), at the dangling bond that H166 leaves in a stack of Si₃N₄ on the polar faces of Al₀.₂₅Ga₀.₇₅N, and in stacks of the same bonding, by the channel's share of Al"], "model": "The clean cell has 292 atoms and is 11.5 × 11.5 Å in the plane. It repeats 12 Å of GaN and 11 Å of amorphous Si₃N₄, with no vacuum. In the plane the GaN has r²SCAN's lattice constant (a = 3.184 Å). The film is one small network of about 3.0 g/cm³, which stands in for the glass. 10% of its atoms are H, which its band edges and permittivity leave out. Interface 1 has 13 Ga–N bonds to the film. Interface 2 has seven N–Si bonds to the film, with three threefold N atoms left unbonded to it. Both faces' bonding was chosen by counting electrons, to fill every bond and to offset the crystal's polarisation. In r²SCAN the highest filled level, which lies mostly on N in the film, is 0.4 eV over the channel's valence edge. The cell has one twofold N atom, five fourfold N atoms and one fivefold Si atom. The cell is one of 48 networks that were annealed by switching bonds under a model of springs, with 21 H atoms on chosen sorts of site. The learned potential PET-MAD relaxed the lowest, and r²SCAN chose among eight for a low energy, a clean gap, a small field in the channel and a usual density. The cell was aged until 47 anneals and pushes with PET-MAD proposed nothing that r²SCAN put 0.01 eV lower. r²SCAN then relaxed its atoms and its period. A real interface has many local structures, and this is only one.", "method": "Plane-wave PAW DFT in our DFT code, with waves that fade out about a cutoff of 510 eV and end at 561, the one k-point (¼, ¼, ¼) and 0.01 eV of Gaussian smearing. A model of springs sketched routes for this step, with its possible partners and the sides from which they meet. A learned potential followed those, and proposed 3 routes. The meta-GGA r²SCAN took a single point at each one's top, and relaxed the ends of the lowest 2, with all atoms free in a fixed lattice. It ran a climbing-image nudged elastic band of five inner images on 1 of them. The screened hybrid HSE06 then relaxed that route's ends and band again. The values in the double range-separated hybrid HISS are single points on HSE06's structures. A charge's periodic images are removed by this study's own solution of Komsa and Pasquarello's model for layered dielectrics. A band edge is the bulk's in the same functional, lined up by the potential in its layer. Every functional's start, top and end were solved with a search for lower electronic states. This is one step at one site of one model, and another mechanism can be lower. The energies have no vibrations, tunnelling or temperature.", "known_errors": "Against 10 measured activation energies of H₂'s reaction with dangling bonds and of the H's loss, with zero-point terms, HSE06 was 0.35 eV off on average (16% of their size). That missed our marks, but beat predicting no change between like cases. The others' mean misses were: HISS 0.36 eV (17%), r²SCAN 0.39 eV (18%). At the Si and Ge of a channel, its barriers counted from H₂ in the gas were on average 0.33 eV too low (21%), and its energies to free an H atom 0.48 eV too high (18%). Some of the measured barriers count from H₂ dissolved in the oxide, which could move that first error by 0.1 eV (6%) either way. Those are all in Si, SiGe, SiC or SiO₂, and no other material's, passivant's or step's energy was checked. This stack's HSE06 barrier for holes from amorphous Si₃N₄ into GaN, at its (0001) face, is 0.10 eV (23%) over the median of 4 laboratories' measurements, which span 1.6 eV. This stack's HSE06 barrier for holes from GaN into amorphous Si₃N₄, at its (000-1) face, is 0.51 eV (11% of the latter layer's calculated gap) under the median of 2 laboratories' measurements. At the nitride's K centre (a dangling bond on Si with three N behind it), HSE06 had the neutral's spin on that Si, as measured, at 6 of 6 sites, and the measured negative U at 2 of 6 sites (with no value at 1). The mean of its two levels was 1.22 eV too low (27% of the gap). This is no independent check. In 162 cases drawn at random, a wider search from another seed found a top over 0.1 eV lower in r²SCAN for 11, by up to 1.05 eV (65% of its barrier). In 124 cases, VASP's r²SCAN barrier on the same structures differed by 0.01 eV on average (0.9%). A site alone was relaxed once from the clean stack's structure, with no search for lower forms. ", "notes": ["In HSE06 and r²SCAN the end's H₂ is stretched, so it is bound to the site and not free."], "conventions": "The reaction energy is the end's less the start's. Each is this route's own local minimum, with the reactants or the products side by side, and their lowest form can lie well under it. Atoms keep their numbers in the clean stack, but for added ones and the site's own H, which follow those, and z runs across the layers. Each near atom is given in one periodic image, so a bond may cross the cell's edge. An IAO charge is an atom's charge in our DFT code's intrinsic atomic orbitals. This thin cell's gap is wider than the bulk's, so it can hold a carrier on atoms that it would leave in a thick layer.", "bonds_in_HSE06": {"broken": ["Si165–H293", "N284–H294"], "formed": ["H293–H294"]}, "barrier_eV": {"HSE06": 2.1, "HISS": 2.26, "r²SCAN": 1.98}, "reverse_barrier_eV": {"HSE06": 0.08, "HISS": 0.15, "r²SCAN": 0.03}, "reaction_energy_eV": {"HSE06": 2.02, "HISS": 2.11, "r²SCAN": 1.95}, "eV over the neutral dangling bond alone, H₂ in the gas and a hole at the valence edge of GaN": {"start": {"HSE06": -3.9, "HISS": -4.38, "r²SCAN": -3.24}, "top": {"HSE06": -1.79, "HISS": -2.12, "r²SCAN": -1.26}, "end": {"HSE06": -1.87, "HISS": -2.27, "r²SCAN": -1.29}}, "agreement_of_the_functionals": {"spread_of_the_barrier": "0.28 eV, or 13% of HSE06's barrier", "all_give_the_reaction_energy_one_sign": true}, "paths": {"HSE06": {"distance_along_it_angstrom": [0.0, 0.38, 0.81, 1.19, 1.58, 1.96, 2.34], "uncorrected_energy_eV": [0.0, 0.1, 0.6, 1.82, 2.1, 2.05, 2.01], "lengths_angstrom": {"Si165–H293": [1.47, 1.47, 1.5, 1.65, 1.78, 1.85, 1.89], "N284–H294": [1.04, 1.03, 1.07, 1.46, 1.89, 2.2, 2.49], "H293–H294": [2.07, 1.85, 1.49, 1.06, 0.82, 0.79, 0.78]}}, "r²SCAN": {"distance_along_it_angstrom": [0.0, 0.36, 0.83, 1.26, 1.69, 2.03, 2.28], "uncorrected_energy_eV": [0.0, 0.1, 0.72, 1.85, 1.97, 1.95, 1.94], "lengths_angstrom": {"Si165–H293": [1.47, 1.47, 1.52, 1.69, 1.8, 1.87, 1.89], "N284–H294": [1.05, 1.04, 1.12, 1.6, 2.02, 2.29, 2.47], "H293–H294": [2.07, 1.84, 1.42, 0.96, 0.8, 0.78, 0.78]}}}, "hydrogen's_vibrations_in_r²SCAN": {"moving_atoms_with_all_others_held": ["H293", "H294"], "harmonic_modes_per_cm": {"start": [825, 847, 1001, 1197, 2260, 2923], "top": ["280i", 382, 506, 594, 1041, 3384], "end": [302, 376, 482, 674, 855, 3811]}, "zero_point_energy_to_add_eV": {"barrier": {"H": -0.195, "D": -0.138}, "reverse_barrier": {"H": -0.037, "D": -0.026}, "reaction_energy": {"H": -0.158, "D": -0.112}}}, "rates": {"about": "Estimates as (kT/h) exp(−barrier/kT), with any zero-point term above, and with no entropy or tunnelling. They are for atoms that already lie as at that end, so the supply of a reactant isn't in them. A barrier under 0.15 eV has none, nor has a path with no top between its ends, or an end that is held or that lies over a dip. The isotope ratio is from the harmonic partition functions of the modes above. An error of 0.1 eV is a factor of 18 at 125 °C, and of 6 at 400 °C.", "forward at 125 °C": {"log10_per_second": {"HSE06": -11.2, "HISS": -13.2, "r²SCAN": -9.7}, "spread_in_decades": 3.5, "rate_over_that_with_D_for_every_moving_H": 4.1}, "forward at 400 °C": {"log10_per_second": {"HSE06": -1.1, "HISS": -2.3, "r²SCAN": -0.2}, "spread_in_decades": 2.1, "rate_over_that_with_D_for_every_moving_H": 2.2}}, "electrons_in_HSE06": {"gap of GaN, eV": 3.21, "start": {"iao_charges": {"H293": -0.17, "H294": 0.34, "Si165": 1.26, "N284": -0.94}}, "top": {"iao_charges": {"H293": -0.06, "H294": 0.2, "Si165": 1.44, "N284": -1.07}, "localised orbitals over the valence edge of GaN": [{"eV": 3.55, "spin": "both", "filling": 0.0, "largest_shares": {"Si165": 0.25, "H294": 0.19, "H293": 0.16, "N252": 0.06}}]}, "end": {"iao_charges": {"H293": 0.11, "H294": 0.1, "Si165": 1.44, "N284": -1.11}, "localised orbitals over the valence edge of GaN": [{"eV": 4.37, "spin": "both", "filling": 0.0, "largest_shares": {"Si165": 0.18, "H293": 0.09, "H294": 0.09, "N252": 0.06}}]}}, "ends_in_HSE06": {"start": [{"atom": "H293", "bonds_angstrom": {"Si165": 1.473}}, {"atom": "H294", "bonds_angstrom": {"N284": 1.043}}, {"atom": "Si165", "bonds_angstrom": {"H293": 1.473, "N287": 1.688, "N257": 1.703, "N252": 1.736}, "bond_angles_degrees": [99.2, 105.4, 108.9, 111.9, 114.9, 116.4]}, {"atom": "N284", "bonds_angstrom": {"H294": 1.043, "Si213": 1.762, "Si202": 1.821, "Si200": 1.841}, "bond_angles_degrees": [102.5, 103.6, 106.7, 110.8, 116.0, 117.4]}], "end": [{"atom": "H293", "bonds_angstrom": {"H294": 0.784}}, {"atom": "H294", "bonds_angstrom": {"H293": 0.784}}, {"atom": "Si165", "bonds_angstrom": {"N287": 1.644, "N257": 1.657, "N252": 1.675}, "bond_angles_degrees": [104.2, 112.2, 125.6]}, {"atom": "N284", "bonds_angstrom": {"Si213": 1.678, "Si202": 1.724, "Si200": 1.737}, "bond_angles_degrees": [109.7, 113.2, 119.3]}]}, "near_atoms_in_HSE06_angstrom": {"start": {"H294": [-0.71, 0.22, -0.97], "H293": [0.29, -0.25, 0.79], "N284": [-0.83, 1.24, -1.15], "Si165": [1.42, -0.3, 1.74], "Si202": [0.54, 2.31, -0.62], "N236": [-1.79, -1.43, -0.99], "N239": [-2.45, 0.4, 1.02], "Si213": [-2.21, 1.66, -0.14], "N247": [0.55, 2.48, 1.08], "N262": [1.93, 1.55, -1.22], "H170": [2.53, -1.16, -0.72], "N287": [2.87, 0.15, 1.01], "Si234": [-3.1, -0.9, 0.13], "Si212": [-0.02, 1.84, 2.66], "Si200": [-1.06, 1.33, -2.97], "N252": [0.97, 0.58, 3.17], "N257": [1.84, -1.86, 2.27], "N273": [-1.1, -1.39, 3.09], "Si214": [-1.99, -1.67, -2.73], "N290": [-1.52, -0.2, -3.47], "N238": [0.44, 2.0, -3.48], "N289": [-0.02, 3.82, -1.2], "Si189": [0.59, -2.25, 3.37], "Si233": [4.05, 0.23, 2.3], "N260": [3.37, 1.49, 3.23]}, "top, those over 0.1 Å from the start": {"H294": [0.0, 0.0, 0.0], "H293": [0.23, -0.51, 0.61], "Si165": [1.52, -0.28, 1.82], "Si200": [-1.02, 1.29, -2.88]}, "end, those over 0.1 Å from the start": {"H294": [0.4, -0.2, 0.36], "H293": [0.01, -0.66, 0.86], "Si165": [1.56, -0.29, 1.89], "N289": [0.05, 3.89, -1.16]}}, "run_times": ["r²SCAN relaxation in our DFT code (292 atoms): 60 s on 16 vCPUs (AMD EPYC).", "r²SCAN single point with a search for lower states in our DFT code, 5 runs (291 to 293 atoms): 124 to 471 s each on 16 vCPUs (AMD EPYC, AMD EPYC 9755).", "sketches of the reaction's routes from a model of springs: 3 s on 2 vCPUs (Intel Xeon).", "searches for saddles and their ends with a learned potential, and not DFT (293 atoms): 26 s on one shared H100.", "r²SCAN single point in our DFT code, 3 runs (293 atoms): 76 to 263 s each on 16 vCPUs (Intel Xeon, Intel Xeon 6975P-C).", "r²SCAN relaxation of a reaction's end in our DFT code, 5 runs (291 to 293 atoms): 115 to 162 s each on 16 vCPUs (AMD EPYC, Intel Xeon, Intel Xeon 6975P-C).", "r²SCAN elastic band in our DFT code (293 atoms): 984 s on 16 vCPUs (AMD EPYC).", "HSE06 relaxation in our DFT code (292 atoms): 520 s on 16 vCPUs (AMD EPYC).", "HSE06 single point with a search for lower states in our DFT code (292 atoms): 599 s on 32 vCPUs (AMD EPYC).", "HSE06 relaxation of a reaction's end in our DFT code, 2 runs (293 atoms): 557 to 1,256 s each on 16 vCPUs (Intel Xeon).", "HSE06 elastic band in our DFT code (293 atoms): 3,132 s on 32 vCPUs (Intel Xeon).", "HSE06 single point with a search for lower states in our DFT code, 3 runs (293 atoms): 39 to 44 s each on one H100.", "HSE06 relaxation of a reaction's end in our DFT code (291 atoms): 22 s on one H200.", "HSE06 single point with a search for lower states in our DFT code (291 atoms): 35 s on one H200.", "HISS single point with a search for lower states in our DFT code, 3 runs (293 atoms): 52 to 78 s each on one H100.", "HISS single point with a search for lower states in our DFT code (292 atoms): 620 s on 32 vCPUs (AMD EPYC).", "HISS single point with a search for lower states in our DFT code (291 atoms): 52 s on one H200.", "r²SCAN displacements of hydrogen in our DFT code, 3 runs (293 atoms): 591 to 877 s each on 16 vCPUs (AMD EPYC 9755, Intel Xeon)."]}